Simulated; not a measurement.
{"step": "CoCl2* → CoCl* + Cl*", "face": "Co(0001)", "about": "Part of a network of reactions for the thermal atomic layer deposition of Co on itself. The slab was cut from the crystal at rev-vdW-DF2's lattice (a = 2.478, c = 4.003 Å), and is 6.0 Å thick, with its lowest 50% of atoms held. It's a magnet in rev-vdW-DF2, with up to 1.7 μB on an atom, and the learned potentials that proposed its structures take no spin. In rev-vdW-DF2's tests of this slab with Cl, CO and an adatom, a finer k-mesh than the energies' moved an energy of adsorption by up to 0.02 eV (1.2%), a wider cell (where the site was the same) by 0.01 eV (0.7%), and more held layers by 0.02 eV (0.9%), where the percentages are of those energies' mean size. r²SCAN+rVV10 makes the clean slab a stronger magnet than rev-vdW-DF2 does (1.80 μB an atom against 1.67), and can stand apart on it: counted from CH₄ and H₂, it puts a C atom 0.67 eV higher, against at most 0.13 on the pure metals without spin.", "method": "Plane-wave PAW DFT in our DFT code. rev-vdW-DF2 made the structures and vibrations, from starts that learned potentials proposed, and r²SCAN+rVV10, optB88-vdW and RPBE are single points on those structures. optB88-vdW is close kin to rev-vdW-DF2, so their agreement shows little, and RPBE has no dispersion, so it binds large fragments too weakly. A star marks what is adsorbed. Each fragment is alone in its cell on a clean face, where a film that grows is crowded and rough. Energies are electronic, with no zero-point energy unless they say so. The slab is Co64, with its lowest 32 atoms held, in a cell of 0.85 nm² by 22.5 Å, with a dipole correction. Its k-mesh is 2×2 shifted for structures and 3×3 shifted for energies, which are extrapolated from a Gaussian smearing of 0.2 eV. Each energy had a search for lower electronic states. rev-vdW-DF2's also tested for a magnet, and the other methods have spin only where it found one. Wavenumbers are with the slab held still, so by the reduced mass the stretch of a bond to one of its atoms is too low, by up to about half where that atom is much the lighter. Reactants and products are each at their lowest found, and apart, from runs that aren't among those timed here. For a metal complex that any cycle doses, a whole silane, H2, O2, O3 and N2O, that is only among the forms in which it lands from the gas. Free molecules and solids were relaxed in rev-vdW-DF2 too, in cells and meshes of their own, and each method has one cutoff for them and the slab. Atoms count as bonded within 1.22 times the sum of their covalent radii plus 0.1 Å, and hollows of different stacking aren't told apart.", "search": "The learned potential PET-MAD began 18 scans and 40 guesses with the bonds half made, and refined the lowest, which it also tried at 24 other places. Another learned potential climbed from 32 copies of the lowest tops. DFT tried 3 of the lowest paths, and a lower one may exist. Moves between sites and conformers are taken to be faster than the step. One calculator jumped between all these structures, which is the likely cause of any warning on its trajectory's energy.", "known_errors": ["Against 15 barriers of small molecules on Ru, Rh, Ir and NiAl, derived from measurements (three are those of functionals that match molecular beams, one of them RPBE), the mean absolute error was 0.41 eV (46% of the mean size) in rev-vdW-DF2, 0.50 (55%) in r²SCAN+rVV10, 0.35 (39%) in optB88-vdW and 0.16 (18%) in RPBE. On average rev-vdW-DF2 put the 7 from the gas 0.56 eV (77%) too low, the 5 splittings on the surface 0.29 eV (31%) too low and the 3 recombinations 0.28 eV (22%) too high. In rev-vdW-DF2, 29 differences between them of over 0.2 eV (0.87 on average) were 58% off, and 86% had the right sign. So rev-vdW-DF2 missed our pass mark (0.2 eV and 25%, with differences under 50% off and 85% right in sign). RPBE met it. Trends between faces are barely tested. No measured case had a halogen, a precursor or a large ligand, or was on Mo or a silicide.", "In all 26 whole reactions that were checked against tabulated enthalpies (of metal halides, carbonyls and RuO₄), all four methods put the way from the gaseous precursor to the film too far uphill, by a mean 1.6 to 1.9 eV a molecule (47% to 57% of the mean size). Their spread doesn't show this error, and how it's shared among the steps is unknown.", "A random 162 steps were searched again on PET-MAD alone, about three times as hard and from another seed. In rev-vdW-DF2 its top was over 0.1 eV lower (about 14% of a typical barrier) in 24, and that much higher in 11. Only 10 of the lower ones were converged saddles that lead to the products, and those were at most 0.5 eV lower.", "As a test of the program alone, VASP made r²SCAN+rVV10 single points on the same structures for 1099 steps of smaller fragments without spin. Its barriers differed from our DFT code's by a mean 0.004 eV (0.6% of their mean size), and by at most 0.03."], "outcome": "The top is a saddle that was converged on DFT's forces, with a negative curvature along its mode. DFT relaxations from its two sides gave the structures before and after it. Those could stop at 0.05 eV/Å, so either may be a shelf and no true minimum.", "top_above_the_reactants_eV": {"rev-vdW-DF2": 0.23, "r²SCAN+rVV10": 0.1, "optB88-vdW": 0.25, "RPBE": 0.29, "range": "0.19 eV, 87% of their mean size (0.15 eV without RPBE)"}, "top_above_the_free_molecule_eV": {"rev-vdW-DF2": -3.15, "r²SCAN+rVV10": -3.01, "optB88-vdW": -3.06, "RPBE": -1.71, "range": "1.44 eV, 53% of their mean size (0.14 eV without RPBE)", "signs": "agree"}, "reaction_energy_eV": {"rev-vdW-DF2": 0.04, "r²SCAN+rVV10": -0.18, "optB88-vdW": 0.05, "RPBE": -0.19, "range": "0.24 eV, 209% of their mean size (0.23 eV without RPBE)", "signs": "differ"}, "rates": {"about": "By transition-state theory, at kT/h over the highest in free energy of the top and the two sides, with no tunnelling, diffusion or count of equivalent paths. Where two fragments meet, a constant is per site, and is to be multiplied by both coverages. The adsorbate's atoms vibrate harmonically on a rigid slab, with imaginary modes and those under 50 cm⁻¹ raised to that, which understates the entropy of what is loosely bound.", "°C": [200, 300, 400], "forward": {"rev-vdW-DF2_zero_point_change_to_the_top_eV": -0.02, "rev-vdW-DF2_prefactor_over_the_top_at_300_°C_per_s": "3.0e+12", "log10_rate_constant_per_s": {"rev-vdW-DF2": [10.1, 10.5, 10.9], "r²SCAN+rVV10": [11.5, 11.7, 11.8], "optB88-vdW": [9.9, 10.4, 10.7], "RPBE": [9.6, 10.1, 10.5], "range": [1.9, 1.6, 1.3], "range_without_RPBE": [1.6, 1.3, 1.1]}}, "backward": {"rev-vdW-DF2_zero_point_change_to_the_top_eV": -0.01, "rev-vdW-DF2_prefactor_over_the_top_at_300_°C_per_s": "2.6e+12", "log10_rate_constant_per_s": {"rev-vdW-DF2": [10.4, 10.8, 11.0], "r²SCAN+rVV10": [9.5, 10.0, 10.4], "optB88-vdW": [10.3, 10.7, 11.0], "RPBE": [7.4, 8.3, 8.9], "range": [3.0, 2.5, 2.1], "range_without_RPBE": [0.9, 0.8, 0.6]}}, "from_the_gas": {"about": "Of an ideal gas that is trapped at every collision, and then either leaves or takes this step, on 15 sites a nm².", "collisions_per_site_and_s_at_10_Pa": [7100.0, 6400.0, 5900.0], "log10_chance_per_collision": {"rev-vdW-DF2": [0.0, 0.0, 0.0], "r²SCAN+rVV10": [0.0, 0.0, 0.0], "optB88-vdW": [0.0, 0.0, 0.0], "RPBE": [0.0, 0.0, 0.0], "range": [0.0, 0.0, 0.0], "range_without_RPBE": [0.0, 0.0, 0.0]}}}, "in_rev-vdW-DF2": {"apart": {"CoCl2*": "Co to 4 Co; Cl to 1 Co (×2)", "CoCl*": "Co to 3 Co", "Cl*": "Cl to 3 Co"}, "along_the_path": {"before": {"eV_against_the_top_on_the_structures_mesh": -0.23, "parting_Co1–Cl2_Å": 2.18, "bonded": "Co to 4 Co; Cl to 1 Co (×2)"}, "top": {"eV_against_the_top_on_the_structures_mesh": 0.0, "parting_Co1–Cl2_Å": 2.83, "bonded": "Co to 4 Co; Cl to 3 Co; Cl to 1 Co"}, "after": {"eV_against_the_top_on_the_structures_mesh": -0.02, "parting_Co1–Cl2_Å": 3.29, "bonded": "Co to 4 Co; Cl to 3 Co; Cl to 1 Co"}}, "at_the_top": {"bonds_to_the_slab_Å": {"Co1–Co(s)": [2.21, 2.23, 2.54, 2.72], "Cl2–Co(s)": [2.31, 2.38, 2.48], "Cl3–Co(s)": [2.39]}, "own_bonds_Å": {"Co1–Cl3": 2.19}, "bader_charge_e": -0.66, "bader_charges_e": {"Co1": 0.38, "Cl2": -0.52, "Cl3": -0.52}, "work_function_eV": {"clean": 5.21, "with_it": 5.13}, "d_band_centre_of_the_bonded_atoms_when_clean_eV": -1.39, "moment_of_the_cell_μB": {"clean": 106.89, "with_it": 108.58}, "largest_move_of_a_slab_atom_Å": 0.2, "wavenumbers_cm-1": "79i 49 67 111 130 138 206 214 302", "structure_Å": "Co1 0.00 0.00 1.70; Cl2 1.63 -2.30 1.95; Cl3 -1.71 1.06 2.57; Co(s) -1.95 1.17 0.20; Co(s) -0.81 -1.03 -0.07; Co(s) 0.55 1.27 -0.05; Co(s) 1.74 -0.91 0.10; Co(s) 0.47 -3.14 0.04; Co(s) 2.99 -3.11 0.05"}}, "doubts": ["Some of these results are doubtful; see the notes after them."], "notes_on_the_results": {"doubts": ["On PET-MAD the molecule broke as it landed in 27 of 112 tries, so it probably also has a faster way to split than this one."]}, "run_times": ["a search for a fragment's poses with the learned potential PET-MAD (67 atoms): 636 s on 16 vCPUs (Intel Xeon).", "a search for a step's saddles with the learned potential PET-MAD (67 atoms): 373 s on 16 vCPUs (Intel Xeon).", "rev-vdW-DF2 search for a saddle and its ends in our DFT code, with the learned potential PET-MAD choosing the steps, 2 runs (67 atoms): 538 to 1,106 s each on 16 vCPUs (AMD EPYC, Intel Xeon).", "rev-vdW-DF2 relaxation of a slab in our DFT code (64 atoms): 82 s on 16 vCPUs (Intel Xeon).", "rev-vdW-DF2 single point on a slab in our DFT code, with a search for lower electronic states, 3 runs (64 to 67 atoms): 138 to 294 s each on 16 vCPUs (Intel Xeon).", "r²SCAN+rVV10 single point on a slab in our DFT code, with a search for lower electronic states, 2 runs (64 to 67 atoms): 241 to 929 s each on 16 vCPUs (AMD EPYC, Intel Xeon).", "optB88-vdW single point on a slab in our DFT code, with a search for lower electronic states, 2 runs (64 to 67 atoms): 122 to 277 s each on 16 vCPUs (AMD EPYC, Intel Xeon).", "RPBE single point on a slab in our DFT code, with a search for lower electronic states, 2 runs (64 to 67 atoms): 124 to 168 s each on 16 vCPUs (AMD EPYC).", "searches for saddles and their ends with a learned potential, and not DFT (67 atoms): 21 s on one shared H100.", "rev-vdW-DF2 force constants of an adsorbate by finite differences in our DFT code (67 atoms): 478 s on 16 vCPUs (AMD EPYC)."]}